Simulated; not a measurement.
{"material": "amorphous Ti₀.₇Nb₀.₃O₂.₁₅ on GaN", "family": "amorphous insulators on GaN and silicon carbide", "design": {"channel": "GaN", "host": "Ti", "guest": "Nb", "share": 0.3, "nitrogen": 0}, "what": "one periodic stack of amorphous Ti₀.₇Nb₀.₃O₂.₁₅ and GaN(0001), with two interfaces", "formula": "Ga120Nb10Ti24H18N120O82", "method": "Quenched from the melt with the learned potential PET-MAD, and partly relaxed in r²SCAN with the channel's inner planes held. The barriers use this stack's line-up, HSE06 edges for the channel, and dielectric-dependent PBE0 edges for the vibrating glass. The channel is two mirrored halves, whose backs are capped with hydrogen and face each other across a gap.", "check_against_measurements": {"summary": "Barriers for holes were compared with 18 photoemission values from three groups, mostly of simple oxides on GaN. A change of insulator within one group's values was 0.63 eV off, against 1.03 eV for predicting no change, but among the metal oxides alone it was hardly better than predicting no change. Barriers for electrons failed the same check (1.6 eV off, no better than no change), and oxynitrides, the interface's own dipole and the other properties are unchecked.", "properties": {"barrier for holes": {"bar": "missed, with an error in a change of 0.63 eV, where 0.5 was allowed and predicting no change gives 1.03", "least_change_taken_as_resolved": "0.65 eV"}}, "failed": {"barrier for electrons": "an error in a change of 1.63 eV, against a bar of 0.50 and 1.60 for predicting no change"}}, "known_limit": "Against 12 measured cases on GaN and SiC, ten of this method's conduction edges were within about 0.8 eV, as often high as low. MgO's was about 3 eV too low, and that of an oxide of Al and Ti 1.5 eV too high. So a change in the barrier for electrons between insulators was no better than predicting none.", "caveats": ["By our own rule, a cell is partly crystallised if its cations' strongest Bragg peak is over half a perfect crystal's. Glassy ones have 0.15 to 0.4 of it, and some lie between.", "The hybrid's gaps of these glasses can miss those of real films by about 2 eV either way. Silica's is 9.9 eV against a measured 8.9 (Afanas'ev and Stesmans, 2000), and MgO's barriers on GaN are 2.3 eV for holes and 0.1 for electrons, against a measured 1.2 and 2.8 (Supardan and colleagues, 2019)."], "against_photoemission": "This very pair wasn't compared. In the check's TiO₂ on GaN, the insulator's conduction edge over the channel's valence edge is 0.53 eV above one group's measured value, and the barrier for holes is 0.34 eV above one group's measured value. This design may miss by another amount.", "quench_ps": 13.8, "partly_crystallised": false, "strongest_bragg_peak_of_the_cations": 0.388, "barriers_ev": {"electrons": 0.725, "holes": 1.167}, "r2scan_gap_at_one_k_point_ev": 2.428, "largest_force_left_ev_angstrom": 0.103, "structure_from_learned_potential": {"lattice_angstrom": [[9.567, 5.524, 0.0], [-9.567, 5.524, 0.0], [0.0, 0.0, 47.847]], "sites_fractional": [["Ga", 0.9987, 0.5039, 0.5865], ["Ga", 0.1662, 0.8373, 0.5859], ["Ga", 0.0012, 0.0035, 0.5869], ["Ga", 0.1649, 0.3367, 0.5863], ["Ga", 0.332, 0.6709, 0.5868], ["Ga", 0.3334, 0.1723, 0.5862], ["Ga", 0.4986, 0.5041, 0.5866], ["Ga", 0.6629, 0.8348, 0.5886], ["Ga", 0.4979, 0.0013, 0.5848], ["Ga", 0.6635, 0.3348, 0.5847], ["Ga", 0.8357, 0.6704, 0.5868], ["Ga", 0.8336, 0.1675, 0.5861], ["N", 0.1661, 0.6702, 0.5728], ["N", 0.3326, 0.0041, 0.5726], ["N", 0.166, 0.1707, 0.5729], ["N", 0.3303, 0.5034, 0.5734], ["N", 0.4997, 0.8343, 0.5726], ["N", 0.4971, 0.3386, 0.5723], ["N", 0.6685, 0.6713, 0.5741], ["N", 0.8317, 0.9987, 0.5739], ["N", 0.6673, 0.1672, 0.5727], ["N", 0.8313, 0.5018, 0.5728], ["N", 0.0013, 0.8386, 0.5728], ["N", 0.997, 0.336, 0.5732], ["Ga", 0.167, 0.6673, 0.5322], ["Ga", 0.3331, 0.0005, 0.532], ["Ga", 0.1665, 0.1669, 0.5323], ["Ga", 0.3329, 0.5005, 0.5325], ["Ga", 0.5003, 0.833, 0.5322], ["Ga", 0.4991, 0.3341, 0.532], ["Ga", 0.6672, 0.6676, 0.5329], ["Ga", 0.8327, 0.999, 0.5327], ["Ga", 0.6671, 0.1666, 0.532], ["Ga", 0.8335, 0.5006, 0.5322], ["Ga", 0.0002, 0.8342, 0.5322], ["Ga", 0.9997, 0.3338, 0.5323], ["N", 0.0, 0.5, 0.5187], ["N", 0.1667, 0.8333, 0.5187], ["N", 0.0, 0.0, 0.5187], ["N", 0.1667, 0.3333, 0.5187], ["N", 0.3333, 0.6667, 0.5187], ["N", 0.3333, 0.1667, 0.5187], ["N", 0.5, 0.5, 0.5187], ["N", 0.6667, 0.8333, 0.5187], ["N", 0.5, 0.0, 0.5187], ["N", 0.6667, 0.3333, 0.5187], ["N", 0.8333, 0.6667, 0.5187], ["N", 0.8333, 0.1667, 0.5187], ["Ga", 0.0, 0.5, 0.4778], ["Ga", 0.1667, 0.8333, 0.4778], ["Ga", 0.0, 0.0, 0.4778], ["Ga", 0.1667, 0.3333, 0.4778], ["Ga", 0.3333, 0.6667, 0.4778], ["Ga", 0.3333, 0.1667, 0.4778], ["Ga", 0.5, 0.5, 0.4778], ["Ga", 0.6667, 0.8333, 0.4778], ["Ga", 0.5, 0.0, 0.4778], ["Ga", 0.6667, 0.3333, 0.4778], ["Ga", 0.8333, 0.6667, 0.4778], ["Ga", 0.8333, 0.1667, 0.4778], ["N", 0.1667, 0.6667, 0.4645], ["N", 0.3333, 1.0, 0.4645], ["N", 0.1667, 0.1667, 0.4645], ["N", 0.3333, 0.5, 0.4645], ["N", 0.5, 0.8333, 0.4645], ["N", 0.5, 0.3333, 0.4645], ["N", 0.6667, 0.6667, 0.4645], ["N", 0.8333, 1.0, 0.4645], ["N", 0.6667, 0.1667, 0.4645], ["N", 0.8333, 0.5, 0.4645], ["N", 0.0, 0.8333, 0.4645], ["N", 1.0, 0.3333, 0.4645], ["Ga", 0.1667, 0.6667, 0.4236], ["Ga", 0.3333, 1.0, 0.4236], ["Ga", 0.1667, 0.1667, 0.4236], ["Ga", 0.3333, 0.5, 0.4236], ["Ga", 0.5, 0.8333, 0.4236], ["Ga", 0.5, 0.3333, 0.4236], ["Ga", 0.6667, 0.6667, 0.4236], ["Ga", 0.8333, 1.0, 0.4236], ["Ga", 0.6667, 0.1667, 0.4236], ["Ga", 0.8333, 0.5, 0.4236], ["Ga", 0.0, 0.8333, 0.4236], ["Ga", 1.0, 0.3333, 0.4236], ["N", 0.0, 0.5, 0.4102], ["N", 0.1667, 0.8333, 0.4102], ["N", 0.0, 0.0, 0.4102], ["N", 0.1667, 0.3333, 0.4102], ["N", 0.3333, 0.6667, 0.4102], ["N", 0.3333, 0.1667, 0.4102], ["N", 0.5, 0.5, 0.4102], ["N", 0.6667, 0.8333, 0.4102], ["N", 0.5, 0.0, 0.4102], ["N", 0.6667, 0.3333, 0.4102], ["N", 0.8333, 0.6667, 0.4102], ["N", 0.8333, 0.1667, 0.4102], ["Ga", 0.0, 0.5, 0.3693], ["Ga", 0.1667, 0.8333, 0.3693], ["Ga", 0.0, 0.0, 0.3693], ["Ga", 0.1667, 0.3333, 0.3693], ["Ga", 0.3333, 0.6667, 0.3693], ["Ga", 0.3333, 0.1667, 0.3693], ["Ga", 0.5, 0.5, 0.3693], ["Ga", 0.6667, 0.8333, 0.3693], ["Ga", 0.5, 0.0, 0.3693], ["Ga", 0.6667, 0.3333, 0.3693], ["Ga", 0.8333, 0.6667, 0.3693], ["Ga", 0.8333, 0.1667, 0.3693], ["N", 0.1667, 0.6667, 0.3559], ["N", 0.3333, 1.0, 0.3559], ["N", 0.1667, 0.1667, 0.3559], ["N", 0.3333, 0.5, 0.3559], ["N", 0.5, 0.8333, 0.3559], ["N", 0.5, 0.3333, 0.3559], ["N", 0.6667, 0.6667, 0.3559], ["N", 0.8333, 1.0, 0.3559], ["N", 0.6667, 0.1667, 0.3559], ["N", 0.8333, 0.5, 0.3559], ["N", 0.0, 0.8333, 0.3559], ["N", 1.0, 0.3333, 0.3559], ["H", 0.3333, 1.0, 0.3346], ["H", 0.1667, 0.1667, 0.3346], ["H", 0.3333, 0.5, 0.3346], ["H", 0.5, 0.8333, 0.3346], ["H", 0.6667, 0.6667, 0.3346], ["H", 0.6667, 0.1667, 0.3346], ["H", 0.8333, 0.5, 0.3346], ["H", 0.0, 0.8333, 0.3346], ["H", 1.0, 0.3333, 0.3346], ["Ga", 0.9976, 0.4985, 0.0012], ["Ga", 0.1639, 0.828, 0.998], ["Ga", 0.0004, 0.9994, 0.9985], ["Ga", 0.1657, 0.3347, 1.0], ["Ga", 0.3295, 0.6657, 0.9998], ["Ga", 0.334, 0.1679, 0.9998], ["Ga", 0.4961, 0.5011, 0.0037], ["Ga", 0.6665, 0.8378, 0.0008], ["Ga", 0.5051, 0.0054, 0.9983], ["Ga", 0.6681, 0.3359, 0.0013], ["Ga", 0.8301, 0.6669, 0.0016], ["Ga", 0.8335, 0.1697, 0.0004], ["N", 0.1647, 0.6657, 0.0138], ["N", 0.3323, 0.998, 0.0113], ["N", 0.1664, 0.1671, 0.0126], ["N", 0.3284, 0.5, 0.0146], ["N", 0.4972, 0.8348, 0.0124], ["N", 0.4997, 0.3343, 0.0138], ["N", 0.6642, 0.6701, 0.0151], ["N", 0.8355, 0.0029, 0.0127], ["N", 0.6678, 0.1687, 0.0145], ["N", 0.8335, 0.5023, 0.0142], ["N", 0.0007, 0.8337, 0.0126], ["N", 0.9999, 0.3335, 0.014], ["Ga", 0.1666, 0.6668, 0.0542], ["Ga", 0.3333, 0.9991, 0.0532], ["Ga", 0.1666, 0.1668, 0.0537], ["Ga", 0.3318, 0.5001, 0.0548], ["Ga", 0.4994, 0.8337, 0.0537], ["Ga", 0.5001, 0.333, 0.0546], ["Ga", 0.6667, 0.6676, 0.0551], ["Ga", 0.8341, 0.0005, 0.0539], ["Ga", 0.6669, 0.1665, 0.0545], ["Ga", 0.8337, 0.5002, 0.0546], ["Ga", 0.0008, 0.8337, 0.0537], ["Ga", 0.0002, 0.3332, 0.0544], ["N", 0.0, 0.5, 0.0677], ["N", 0.1667, 0.8333, 0.0677], ["N", 0.0, 0.0, 0.0677], ["N", 0.1667, 0.3333, 0.0677], ["N", 0.3333, 0.6667, 0.0677], ["N", 0.3333, 0.1667, 0.0677], ["N", 0.5, 0.5, 0.0677], ["N", 0.6667, 0.8333, 0.0677], ["N", 0.5, 0.0, 0.0677], ["N", 0.6667, 0.3333, 0.0677], ["N", 0.8333, 0.6667, 0.0677], ["N", 0.8333, 0.1667, 0.0677], ["Ga", 0.0, 0.5, 0.1086], ["Ga", 0.1667, 0.8333, 0.1086], ["Ga", 0.0, 0.0, 0.1086], ["Ga", 0.1667, 0.3333, 0.1086], ["Ga", 0.3333, 0.6667, 0.1086], ["Ga", 0.3333, 0.1667, 0.1086], ["Ga", 0.5, 0.5, 0.1086], ["Ga", 0.6667, 0.8333, 0.1086], ["Ga", 0.5, 0.0, 0.1086], ["Ga", 0.6667, 0.3333, 0.1086], ["Ga", 0.8333, 0.6667, 0.1086], ["Ga", 0.8333, 0.1667, 0.1086], ["N", 0.1667, 0.6667, 0.1219], ["N", 0.3333, 1.0, 0.1219], ["N", 0.1667, 0.1667, 0.1219], ["N", 0.3333, 0.5, 0.1219], ["N", 0.5, 0.8333, 0.1219], ["N", 0.5, 0.3333, 0.1219], ["N", 0.6667, 0.6667, 0.1219], ["N", 0.8333, 1.0, 0.1219], ["N", 0.6667, 0.1667, 0.1219], ["N", 0.8333, 0.5, 0.1219], ["N", 0.0, 0.8333, 0.1219], ["N", 1.0, 0.3333, 0.1219], ["Ga", 0.1667, 0.6667, 0.1628], ["Ga", 0.3333, 1.0, 0.1628], ["Ga", 0.1667, 0.1667, 0.1628], ["Ga", 0.3333, 0.5, 0.1628], ["Ga", 0.5, 0.8333, 0.1628], ["Ga", 0.5, 0.3333, 0.1628], ["Ga", 0.6667, 0.6667, 0.1628], ["Ga", 0.8333, 1.0, 0.1628], ["Ga", 0.6667, 0.1667, 0.1628], ["Ga", 0.8333, 0.5, 0.1628], ["Ga", 0.0, 0.8333, 0.1628], ["Ga", 1.0, 0.3333, 0.1628], ["N", 0.0, 0.5, 0.1762], ["N", 0.1667, 0.8333, 0.1762], ["N", 0.0, 0.0, 0.1762], ["N", 0.1667, 0.3333, 0.1762], ["N", 0.3333, 0.6667, 0.1762], ["N", 0.3333, 0.1667, 0.1762], ["N", 0.5, 0.5, 0.1762], ["N", 0.6667, 0.8333, 0.1762], ["N", 0.5, 0.0, 0.1762], ["N", 0.6667, 0.3333, 0.1762], ["N", 0.8333, 0.6667, 0.1762], ["N", 0.8333, 0.1667, 0.1762], ["Ga", 0.0, 0.5, 0.2171], ["Ga", 0.1667, 0.8333, 0.2171], ["Ga", 0.0, 0.0, 0.2171], ["Ga", 0.1667, 0.3333, 0.2171], ["Ga", 0.3333, 0.6667, 0.2171], ["Ga", 0.3333, 0.1667, 0.2171], ["Ga", 0.5, 0.5, 0.2171], ["Ga", 0.6667, 0.8333, 0.2171], ["Ga", 0.5, 0.0, 0.2171], ["Ga", 0.6667, 0.3333, 0.2171], ["Ga", 0.8333, 0.6667, 0.2171], ["Ga", 0.8333, 0.1667, 0.2171], ["N", 0.1667, 0.6667, 0.2305], ["N", 0.3333, 1.0, 0.2305], ["N", 0.1667, 0.1667, 0.2305], ["N", 0.3333, 0.5, 0.2305], ["N", 0.5, 0.8333, 0.2305], ["N", 0.5, 0.3333, 0.2305], ["N", 0.6667, 0.6667, 0.2305], ["N", 0.8333, 1.0, 0.2305], ["N", 0.6667, 0.1667, 0.2305], ["N", 0.8333, 0.5, 0.2305], ["N", 0.0, 0.8333, 0.2305], ["N", 1.0, 0.3333, 0.2305], ["H", 0.3333, 1.0, 0.2518], ["H", 0.1667, 0.1667, 0.2518], ["H", 0.3333, 0.5, 0.2518], ["H", 0.5, 0.8333, 0.2518], ["H", 0.6667, 0.6667, 0.2518], ["H", 0.6667, 0.1667, 0.2518], ["H", 0.8333, 0.5, 0.2518], ["H", 0.0, 0.8333, 0.2518], ["H", 1.0, 0.3333, 0.2518], ["O", 0.7613, 0.0093, 0.6788], ["O", 0.9762, 0.8955, 0.7552], ["Ti", 0.9972, 0.6618, 0.6443], ["O", 0.5837, 0.1795, 0.7655], ["Ti", 0.3108, 0.515, 0.9385], ["O", 0.4831, 0.8787, 0.6715], ["O", 0.9163, 0.2176, 0.8493], ["Nb", 0.0401, 0.0879, 0.7572], ["O", 0.1713, 0.8441, 0.6256], ["O", 0.7957, 0.4723, 0.7615], ["Ti", 0.0945, 0.6288, 0.939], ["O", 0.1837, 0.5965, 0.773], ["O", 0.6642, 0.1032, 0.7197], ["O", 0.047, 0.7106, 0.7301], ["Ti", 0.3337, 0.355, 0.765], ["O", 0.5407, 0.3648, 0.6699], ["O", 0.4689, 0.781, 0.7251], ["O", 0.0668, 0.8767, 0.6777], ["O", 0.3786, 0.9134, 0.7927], ["Nb", 0.7036, 0.5245, 0.6889], ["Ti", 0.3576, 0.5936, 0.7139], ["O", 0.1465, 0.7799, 0.9603], ["O", 0.8486, 0.1983, 0.9617], ["O", 0.5091, 0.2107, 0.8207], ["Ti", 0.0746, 0.4397, 0.7516], ["O", 0.1483, 0.4898, 0.9201], ["Nb", 0.6022, 0.3581, 0.848], ["O", 0.7792, 0.6489, 0.9647], ["O", 0.1256, 0.3116, 0.7572], ["Ti", 0.7165, 0.2989, 0.7403], ["O", 0.1635, 0.3472, 0.961], ["O", 0.5598, 0.0457, 0.9616], ["O", 0.9807, 0.6915, 0.7921], ["O", 0.5629, 0.4912, 0.8212], ["Ti", 0.333, 0.8388, 0.6452], ["O", 0.2054, 0.0608, 0.9114], ["Ti", 0.6687, 0.4873, 0.7882], ["O", 0.427, 0.5449, 0.863], ["O", 0.3381, 0.7054, 0.6252], ["Ti", 0.4233, 0.5331, 0.8243], ["O", 0.184, 0.7243, 0.6719], ["O", 0.6359, 0.8391, 0.6279], ["O", 0.4585, 0.3191, 0.8737], ["Ti", 0.999, 0.3027, 0.9373], ["O", 0.8489, 0.2938, 0.9131], ["Nb", 0.879, 0.1866, 0.8107], ["O", 0.3908, 0.4829, 0.7365], ["O", 0.3793, 0.3762, 0.9183], ["Ti", 0.8687, 0.3196, 0.8739], ["O", 0.8962, 0.3217, 0.7316], ["Ti", 0.8669, 0.6838, 0.8913], ["O", 0.3323, 0.9287, 0.7163], ["Ti", 0.6754, 0.2006, 0.9425], ["O", 0.0291, 0.0308, 0.6256], ["O", 0.9568, 0.0885, 0.7924], ["O", 0.0091, 0.5356, 0.6243], ["Ti", 0.5264, 0.6607, 0.6499], ["O", 0.3506, 0.1833, 0.9614], ["O", 0.4785, 0.524, 0.9655], ["Nb", 0.6396, 0.667, 0.9469], ["O", 0.9752, 0.6391, 0.9123], ["O", 0.5041, 0.3763, 0.7707], ["Ti", 0.4979, 0.939, 0.7094], ["O", 0.3324, 0.1688, 0.6248], ["O", 0.0098, 0.1692, 0.9175], ["O", 0.7335, 0.6604, 0.7772], ["O", 0.8798, 0.691, 0.624], ["O", 0.3045, 0.6439, 0.9611], ["Ti", 0.0246, 0.1972, 0.6471], ["O", 0.4727, 0.6267, 0.9178], ["Ti", 0.0272, 0.0142, 0.9238], ["O", 0.1672, 0.6805, 0.8277], ["O", 0.9674, 0.2649, 0.6766], ["O", 0.912, 0.8574, 0.9036], ["O", 0.3025, 0.3988, 0.801], ["O", 0.4905, 0.536, 0.6239], ["O", 0.4904, 0.9913, 0.6236], ["O", 0.6735, 0.8353, 0.9616], ["Nb", 0.8971, 0.693, 0.7542], ["O", 0.3404, 0.031, 0.6643], ["Nb", 0.1758, 0.0315, 0.6518], ["O", 0.69, 0.6181, 0.9124], ["Nb", 0.9724, 0.6217, 0.8288], ["O", 0.1349, 0.3283, 0.6245], ["O", 0.8352, 0.1388, 0.6254], ["Ti", 0.5259, 0.0884, 0.7973], ["O", 0.6279, 0.3114, 0.6215], ["O", 0.9447, 0.0945, 0.7253], ["O", 0.659, 0.6514, 0.6711], ["O", 0.7763, 0.6392, 0.7219], ["Nb", 0.3771, 0.205, 0.9237], ["Ti", 0.5081, 0.2203, 0.6486], ["O", 0.9505, 0.7321, 0.8548], ["O", 0.9412, 0.3432, 0.7911], ["Ti", 0.5142, 0.5056, 0.8899], ["Ti", 0.8549, 0.165, 0.7054], ["O", 0.0104, 0.991, 0.9603], ["O", 0.3914, 0.5862, 0.6774], ["O", 0.6924, 0.2682, 0.8643], ["O", 0.9931, 0.4878, 0.9622], ["O", 0.6364, 0.1614, 0.6637], ["O", 0.6811, 0.3333, 0.9632], ["O", 0.8682, 0.5575, 0.6735], ["O", 0.1503, 0.1633, 0.6696], ["O", 0.4268, 0.6874, 0.8104], ["Ti", 0.2902, 0.7236, 0.7991], ["Ti", 0.1584, 0.8145, 0.7014], ["O", 0.6564, 0.3623, 0.7141], ["O", 0.5349, 0.1905, 0.917], ["O", 0.6938, 0.5356, 0.8697], ["O", 0.172, 0.5234, 0.72], ["O", 0.7767, 0.4679, 0.8199], ["Nb", 0.6675, 0.0263, 0.6486], ["O", 0.6851, 0.083, 0.8083], ["O", 0.2309, 0.158, 0.7574], ["O", 0.9592, 0.4867, 0.8593]]}, "structure_after_r2scan": {"lattice_angstrom": [[9.567, 5.524, 0.0], [-9.567, 5.524, 0.0], [0.0, 0.0, 47.847]], "sites_fractional": [["Ga", 0.9989, 0.501, 0.5859], ["Ga", 0.1668, 0.8349, 0.5861], ["Ga", 0.0025, 0.0012, 0.587], ["Ga", 0.1657, 0.3346, 0.5863], ["Ga", 0.3322, 0.6688, 0.5863], ["Ga", 0.3349, 0.1695, 0.5864], ["Ga", 0.4992, 0.5015, 0.5864], ["Ga", 0.6633, 0.8312, 0.5885], ["Ga", 0.4995, 0.9987, 0.5852], ["Ga", 0.665, 0.3322, 0.5848], ["Ga", 0.8365, 0.6679, 0.5868], ["Ga", 0.834, 0.1642, 0.5864], ["N", 0.1661, 0.6683, 0.5727], ["N", 0.3337, 0.0014, 0.5729], ["N", 0.1675, 0.1687, 0.5731], ["N", 0.3312, 0.5015, 0.5734], ["N", 0.5009, 0.8323, 0.5726], ["N", 0.4984, 0.3359, 0.5726], ["N", 0.6691, 0.6687, 0.5741], ["N", 0.8327, 0.996, 0.574], ["N", 0.6685, 0.1646, 0.5728], ["N", 0.8319, 0.4998, 0.5727], ["N", 0.0021, 0.8364, 0.5729], ["N", 0.9975, 0.333, 0.5733], ["Ga", 0.1669, 0.6672, 0.5321], ["Ga", 0.3332, 0.0001, 0.5322], ["Ga", 0.1668, 0.1668, 0.5324], ["Ga", 0.3329, 0.5002, 0.5324], ["Ga", 0.5005, 0.833, 0.5322], ["Ga", 0.4993, 0.3338, 0.5321], ["Ga", 0.6674, 0.6675, 0.5329], ["Ga", 0.833, 0.9987, 0.5328], ["Ga", 0.6672, 0.1662, 0.5321], ["Ga", 0.8333, 0.5004, 0.5321], ["Ga", 0.0004, 0.834, 0.5323], ["Ga", 0.9995, 0.3333, 0.5323], ["N", 0.0, 0.5, 0.5187], ["N", 0.1667, 0.8333, 0.5187], ["N", 0.0, 0.0, 0.5187], ["N", 0.1667, 0.3333, 0.5187], ["N", 0.3333, 0.6667, 0.5187], ["N", 0.3333, 0.1667, 0.5187], ["N", 0.5, 0.5, 0.5187], ["N", 0.6667, 0.8333, 0.5187], ["N", 0.5, 0.0, 0.5187], ["N", 0.6667, 0.3333, 0.5187], ["N", 0.8333, 0.6667, 0.5187], ["N", 0.8333, 0.1667, 0.5187], ["Ga", 0.0, 0.5, 0.4778], ["Ga", 0.1667, 0.8333, 0.4778], ["Ga", 0.0, 0.0, 0.4778], ["Ga", 0.1667, 0.3333, 0.4778], ["Ga", 0.3333, 0.6667, 0.4778], ["Ga", 0.3333, 0.1667, 0.4778], ["Ga", 0.5, 0.5, 0.4778], ["Ga", 0.6667, 0.8333, 0.4778], ["Ga", 0.5, 0.0, 0.4778], ["Ga", 0.6667, 0.3333, 0.4778], ["Ga", 0.8333, 0.6667, 0.4778], ["Ga", 0.8333, 0.1667, 0.4778], ["N", 0.1667, 0.6667, 0.4645], ["N", 0.3333, 1.0, 0.4645], ["N", 0.1667, 0.1667, 0.4645], ["N", 0.3333, 0.5, 0.4645], ["N", 0.5, 0.8333, 0.4645], ["N", 0.5, 0.3333, 0.4645], ["N", 0.6667, 0.6667, 0.4645], ["N", 0.8333, 1.0, 0.4645], ["N", 0.6667, 0.1667, 0.4645], ["N", 0.8333, 0.5, 0.4645], ["N", 0.0, 0.8333, 0.4645], ["N", 1.0, 0.3333, 0.4645], ["Ga", 0.1667, 0.6667, 0.4236], ["Ga", 0.3333, 1.0, 0.4236], ["Ga", 0.1667, 0.1667, 0.4236], ["Ga", 0.3333, 0.5, 0.4236], ["Ga", 0.5, 0.8333, 0.4236], ["Ga", 0.5, 0.3333, 0.4236], ["Ga", 0.6667, 0.6667, 0.4236], ["Ga", 0.8333, 1.0, 0.4236], ["Ga", 0.6667, 0.1667, 0.4236], ["Ga", 0.8333, 0.5, 0.4236], ["Ga", 0.0, 0.8333, 0.4236], ["Ga", 1.0, 0.3333, 0.4236], ["N", 0.0, 0.5, 0.4102], ["N", 0.1667, 0.8333, 0.4102], ["N", 0.0, 0.0, 0.4102], ["N", 0.1667, 0.3333, 0.4102], ["N", 0.3333, 0.6667, 0.4102], ["N", 0.3333, 0.1667, 0.4102], ["N", 0.5, 0.5, 0.4102], ["N", 0.6667, 0.8333, 0.4102], ["N", 0.5, 0.0, 0.4102], ["N", 0.6667, 0.3333, 0.4102], ["N", 0.8333, 0.6667, 0.4102], ["N", 0.8333, 0.1667, 0.4102], ["Ga", 0.0, 0.5, 0.3693], ["Ga", 0.1667, 0.8333, 0.3693], ["Ga", 0.0, 0.0, 0.3693], ["Ga", 0.1667, 0.3333, 0.3693], ["Ga", 0.3333, 0.6667, 0.3693], ["Ga", 0.3333, 0.1667, 0.3693], ["Ga", 0.5, 0.5, 0.3693], ["Ga", 0.6667, 0.8333, 0.3693], ["Ga", 0.5, 0.0, 0.3693], ["Ga", 0.6667, 0.3333, 0.3693], ["Ga", 0.8333, 0.6667, 0.3693], ["Ga", 0.8333, 0.1667, 0.3693], ["N", 0.1667, 0.6667, 0.3559], ["N", 0.3333, 1.0, 0.3559], ["N", 0.1667, 0.1667, 0.3559], ["N", 0.3333, 0.5, 0.3559], ["N", 0.5, 0.8333, 0.3559], ["N", 0.5, 0.3333, 0.3559], ["N", 0.6667, 0.6667, 0.3559], ["N", 0.8333, 1.0, 0.3559], ["N", 0.6667, 0.1667, 0.3559], ["N", 0.8333, 0.5, 0.3559], ["N", 0.0, 0.8333, 0.3559], ["N", 1.0, 0.3333, 0.3559], ["H", 0.3333, 1.0, 0.3346], ["H", 0.1667, 0.1667, 0.3346], ["H", 0.3333, 0.5, 0.3346], ["H", 0.5, 0.8333, 0.3346], ["H", 0.6667, 0.6667, 0.3346], ["H", 0.6667, 0.1667, 0.3346], ["H", 0.8333, 0.5, 0.3346], ["H", 0.0, 0.8333, 0.3346], ["H", 1.0, 0.3333, 0.3346], ["Ga", 0.9987, 0.4972, 0.0011], ["Ga", 0.1644, 0.8264, 0.9978], ["Ga", 0.002, 0.9976, 0.9982], ["Ga", 0.1668, 0.3327, 0.0001], ["Ga", 0.3299, 0.664, 0.9994], ["Ga", 0.3359, 0.1667, 0.9989], ["Ga", 0.4972, 0.5008, 0.0033], ["Ga", 0.6678, 0.8367, 0.0006], ["Ga", 0.5062, 0.0034, 0.9986], ["Ga", 0.6691, 0.3339, 0.0008], ["Ga", 0.8297, 0.6647, 0.0008], ["Ga", 0.8351, 0.1683, 0.0005], ["N", 0.1658, 0.6644, 0.0137], ["N", 0.3332, 0.9968, 0.0111], ["N", 0.1683, 0.1653, 0.0123], ["N", 0.3292, 0.4992, 0.0144], ["N", 0.4979, 0.8323, 0.0123], ["N", 0.5009, 0.3335, 0.0133], ["N", 0.6655, 0.6692, 0.0149], ["N", 0.8371, 0.0014, 0.0126], ["N", 0.6693, 0.1677, 0.0144], ["N", 0.8342, 0.501, 0.0138], ["N", 0.0005, 0.8311, 0.0124], ["N", 0.0014, 0.3326, 0.014], ["Ga", 0.1668, 0.6667, 0.0541], ["Ga", 0.3333, 0.999, 0.0531], ["Ga", 0.1669, 0.1664, 0.0536], ["Ga", 0.3319, 0.5001, 0.0547], ["Ga", 0.4993, 0.8332, 0.0536], ["Ga", 0.5001, 0.3328, 0.0543], ["Ga", 0.667, 0.6676, 0.0549], ["Ga", 0.8344, 0.0004, 0.0539], ["Ga", 0.667, 0.1666, 0.0545], ["Ga", 0.8335, 0.5002, 0.0544], ["Ga", 0.0006, 0.8332, 0.0536], ["Ga", 0.0003, 0.3333, 0.0545], ["N", 0.0, 0.5, 0.0677], ["N", 0.1667, 0.8333, 0.0677], ["N", 0.0, 0.0, 0.0677], ["N", 0.1667, 0.3333, 0.0677], ["N", 0.3333, 0.6667, 0.0677], ["N", 0.3333, 0.1667, 0.0677], ["N", 0.5, 0.5, 0.0677], ["N", 0.6667, 0.8333, 0.0677], ["N", 0.5, 0.0, 0.0677], ["N", 0.6667, 0.3333, 0.0677], ["N", 0.8333, 0.6667, 0.0677], ["N", 0.8333, 0.1667, 0.0677], ["Ga", 0.0, 0.5, 0.1086], ["Ga", 0.1667, 0.8333, 0.1086], ["Ga", 0.0, 0.0, 0.1086], ["Ga", 0.1667, 0.3333, 0.1086], ["Ga", 0.3333, 0.6667, 0.1086], ["Ga", 0.3333, 0.1667, 0.1086], ["Ga", 0.5, 0.5, 0.1086], ["Ga", 0.6667, 0.8333, 0.1086], ["Ga", 0.5, 0.0, 0.1086], ["Ga", 0.6667, 0.3333, 0.1086], ["Ga", 0.8333, 0.6667, 0.1086], ["Ga", 0.8333, 0.1667, 0.1086], ["N", 0.1667, 0.6667, 0.1219], ["N", 0.3333, 1.0, 0.1219], ["N", 0.1667, 0.1667, 0.1219], ["N", 0.3333, 0.5, 0.1219], ["N", 0.5, 0.8333, 0.1219], ["N", 0.5, 0.3333, 0.1219], ["N", 0.6667, 0.6667, 0.1219], ["N", 0.8333, 1.0, 0.1219], ["N", 0.6667, 0.1667, 0.1219], ["N", 0.8333, 0.5, 0.1219], ["N", 0.0, 0.8333, 0.1219], ["N", 1.0, 0.3333, 0.1219], ["Ga", 0.1667, 0.6667, 0.1628], ["Ga", 0.3333, 1.0, 0.1628], ["Ga", 0.1667, 0.1667, 0.1628], ["Ga", 0.3333, 0.5, 0.1628], ["Ga", 0.5, 0.8333, 0.1628], ["Ga", 0.5, 0.3333, 0.1628], ["Ga", 0.6667, 0.6667, 0.1628], ["Ga", 0.8333, 1.0, 0.1628], ["Ga", 0.6667, 0.1667, 0.1628], ["Ga", 0.8333, 0.5, 0.1628], ["Ga", 0.0, 0.8333, 0.1628], ["Ga", 1.0, 0.3333, 0.1628], ["N", 0.0, 0.5, 0.1762], ["N", 0.1667, 0.8333, 0.1762], ["N", 0.0, 0.0, 0.1762], ["N", 0.1667, 0.3333, 0.1762], ["N", 0.3333, 0.6667, 0.1762], ["N", 0.3333, 0.1667, 0.1762], ["N", 0.5, 0.5, 0.1762], ["N", 0.6667, 0.8333, 0.1762], ["N", 0.5, 0.0, 0.1762], ["N", 0.6667, 0.3333, 0.1762], ["N", 0.8333, 0.6667, 0.1762], ["N", 0.8333, 0.1667, 0.1762], ["Ga", 0.0, 0.5, 0.2171], ["Ga", 0.1667, 0.8333, 0.2171], ["Ga", 0.0, 0.0, 0.2171], ["Ga", 0.1667, 0.3333, 0.2171], ["Ga", 0.3333, 0.6667, 0.2171], ["Ga", 0.3333, 0.1667, 0.2171], ["Ga", 0.5, 0.5, 0.2171], ["Ga", 0.6667, 0.8333, 0.2171], ["Ga", 0.5, 0.0, 0.2171], ["Ga", 0.6667, 0.3333, 0.2171], ["Ga", 0.8333, 0.6667, 0.2171], ["Ga", 0.8333, 0.1667, 0.2171], ["N", 0.1667, 0.6667, 0.2305], ["N", 0.3333, 1.0, 0.2305], ["N", 0.1667, 0.1667, 0.2305], ["N", 0.3333, 0.5, 0.2305], ["N", 0.5, 0.8333, 0.2305], ["N", 0.5, 0.3333, 0.2305], ["N", 0.6667, 0.6667, 0.2305], ["N", 0.8333, 1.0, 0.2305], ["N", 0.6667, 0.1667, 0.2305], ["N", 0.8333, 0.5, 0.2305], ["N", 0.0, 0.8333, 0.2305], ["N", 1.0, 0.3333, 0.2305], ["H", 0.3333, 1.0, 0.2518], ["H", 0.1667, 0.1667, 0.2518], ["H", 0.3333, 0.5, 0.2518], ["H", 0.5, 0.8333, 0.2518], ["H", 0.6667, 0.6667, 0.2518], ["H", 0.6667, 0.1667, 0.2518], ["H", 0.8333, 0.5, 0.2518], ["H", 0.0, 0.8333, 0.2518], ["H", 1.0, 0.3333, 0.2518], ["O", 0.7525, 0.9872, 0.6796], ["O", 0.9699, 0.8725, 0.756], ["Ti", 0.9957, 0.652, 0.644], ["O", 0.5836, 0.163, 0.767], ["Ti", 0.3129, 0.5094, 0.9386], ["O", 0.4812, 0.8656, 0.6712], ["O", 0.9272, 0.2051, 0.8499], ["Nb", 0.0368, 0.065, 0.7575], ["O", 0.17, 0.8398, 0.626], ["O", 0.794, 0.4501, 0.7621], ["Ti", 0.1005, 0.6238, 0.9396], ["O", 0.1914, 0.5778, 0.7731], ["O", 0.6625, 0.0832, 0.7207], ["O", 0.0429, 0.6905, 0.7301], ["Ti", 0.3301, 0.3317, 0.7642], ["O", 0.5419, 0.3506, 0.6702], ["O", 0.4699, 0.7603, 0.7247], ["O", 0.0759, 0.8769, 0.6796], ["O", 0.3852, 0.8924, 0.7942], ["Nb", 0.7031, 0.5081, 0.6892], ["Ti", 0.3563, 0.5737, 0.7135], ["O", 0.1454, 0.7746, 0.9603], ["O", 0.8542, 0.1911, 0.9619], ["O", 0.5061, 0.1862, 0.8229], ["Ti", 0.0755, 0.4209, 0.7517], ["O", 0.1501, 0.4792, 0.92], ["Nb", 0.6016, 0.3359, 0.8497], ["O", 0.7746, 0.642, 0.9639], ["O", 0.1238, 0.2908, 0.7566], ["Ti", 0.7153, 0.2772, 0.7407], ["O", 0.1675, 0.3425, 0.9612], ["O", 0.5648, 0.0367, 0.9621], ["O", 0.9792, 0.6675, 0.792], ["O", 0.5579, 0.4605, 0.8224], ["Ti", 0.3327, 0.8317, 0.6456], ["O", 0.2152, 0.0554, 0.9112], ["Ti", 0.6663, 0.4612, 0.7888], ["O", 0.4195, 0.516, 0.8631], ["O", 0.3347, 0.7011, 0.6244], ["Ti", 0.4183, 0.5037, 0.8244], ["O", 0.18, 0.7133, 0.6713], ["O", 0.6351, 0.8289, 0.6279], ["O", 0.4634, 0.2976, 0.8772], ["Ti", 0.0037, 0.2938, 0.9371], ["O", 0.8538, 0.2835, 0.9135], ["Nb", 0.8856, 0.1726, 0.8116], ["O", 0.3884, 0.459, 0.7352], ["O", 0.3897, 0.3726, 0.9195], ["Ti", 0.8747, 0.3032, 0.8744], ["O", 0.895, 0.3, 0.7324], ["Ti", 0.8718, 0.6753, 0.8911], ["O", 0.3322, 0.9086, 0.7163], ["Ti", 0.6798, 0.1906, 0.9428], ["O", 0.031, 0.024, 0.626], ["O", 0.959, 0.0715, 0.7928], ["O", 0.0075, 0.5272, 0.6239], ["Ti", 0.5305, 0.6505, 0.6503], ["O", 0.3602, 0.1787, 0.9605], ["O", 0.4793, 0.5265, 0.9655], ["Nb", 0.6405, 0.6677, 0.946], ["O", 0.9779, 0.6297, 0.9123], ["O", 0.5004, 0.3551, 0.771], ["Ti", 0.4981, 0.9191, 0.7095], ["O", 0.3365, 0.1595, 0.6249], ["O", 0.0178, 0.1627, 0.917], ["O", 0.7296, 0.6346, 0.7786], ["O", 0.8793, 0.685, 0.6241], ["O", 0.3001, 0.6395, 0.9605], ["Ti", 0.0287, 0.1878, 0.6467], ["O", 0.4721, 0.6206, 0.9174], ["Ti", 0.0371, 0.0088, 0.9235], ["O", 0.1667, 0.6557, 0.8276], ["O", 0.9631, 0.2427, 0.6772], ["O", 0.9268, 0.8538, 0.9028], ["O", 0.2977, 0.3715, 0.8008], ["O", 0.4913, 0.5268, 0.624], ["O", 0.4937, 0.9869, 0.6239], ["O", 0.6758, 0.8342, 0.9614], ["Nb", 0.8936, 0.6705, 0.7547], ["O", 0.345, 0.0221, 0.6642], ["Nb", 0.1802, 0.0236, 0.652], ["O", 0.6946, 0.6296, 0.9106], ["Nb", 0.9716, 0.6001, 0.8289], ["O", 0.135, 0.3225, 0.6245], ["O", 0.8345, 0.1287, 0.6255], ["Ti", 0.5284, 0.0697, 0.7987], ["O", 0.6338, 0.3035, 0.6216], ["O", 0.9406, 0.0704, 0.7256], ["O", 0.6599, 0.637, 0.6717], ["O", 0.77, 0.617, 0.7231], ["Nb", 0.3883, 0.1988, 0.9227], ["Ti", 0.513, 0.2083, 0.6483], ["O", 0.9507, 0.7138, 0.8542], ["O", 0.9485, 0.3298, 0.7921], ["Ti", 0.5175, 0.4949, 0.8904], ["Ti", 0.8527, 0.1444, 0.706], ["O", 0.0167, 0.9859, 0.9601], ["O", 0.3905, 0.5753, 0.6767], ["O", 0.6982, 0.2494, 0.8644], ["O", 0.9954, 0.483, 0.9622], ["O", 0.6398, 0.1509, 0.6645], ["O", 0.6849, 0.3255, 0.9628], ["O", 0.8705, 0.5502, 0.6737], ["O", 0.1576, 0.1596, 0.669], ["O", 0.4287, 0.6612, 0.811], ["Ti", 0.2938, 0.7013, 0.7998], ["Ti", 0.1566, 0.7985, 0.7019], ["O", 0.6622, 0.3452, 0.714], ["O", 0.5412, 0.1745, 0.9169], ["O", 0.6934, 0.5152, 0.8713], ["O", 0.1717, 0.5055, 0.7199], ["O", 0.7755, 0.446, 0.8212], ["Nb", 0.6692, 0.0156, 0.6489], ["O", 0.6914, 0.0714, 0.8094], ["O", 0.2278, 0.135, 0.7572], ["O", 0.9613, 0.4703, 0.86]]}, "definitions": "The barrier for holes is the channel's valence edge less the insulator's, and that for electrons is the insulator's conduction edge less the channel's. By our own rule, the glass's valence edge passes over one filled level for every 20 anions, which in oxides usually puts it 0.2 to 0.7 eV under the highest, and with nitrogen can put it further. Its conduction edge passes over up to as many empty levels that are spread over fewer than ten atoms.", "run_times": ["r²SCAN and HSE06 on the channel's crystal (4 atoms): 11 s on 16 vCPUs (Intel Xeon).", "melt, quench and vibrations of the glass with PET-MAD, 6 runs (104 atoms): 1,478 to 1,916 s each on 4 vCPUs (AMD EPYC).", "r²SCAN relaxation of the glass in the DFT code, 6 runs (104 atoms): 357 to 1,342 s each on 16 vCPUs (AMD EPYC, Intel Xeon).", "levels of the glass in the DFT code, once with HSE06 and twice with dielectric-dependent PBE0, 6 runs (104 atoms): 288 to 648 s each on 16 vCPUs (AMD EPYC).", "melt and quench of the insulator on the channel with PET-MAD, 10 runs (284 atoms): 858 to 3,397 s each on 16 vCPUs (AMD EPYC, Intel Xeon).", "r²SCAN relaxation of the stack in the DFT code, 10 runs (374 atoms): 404 to 1,042 s each on 16 vCPUs (AMD EPYC, Intel Xeon)."]}